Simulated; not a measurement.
{"step": "Hf(NH2)F2* → Hf(HF)(NH)F*", "face": "HfN(100)", "about": "Part of a network of reactions for the thermal atomic layer deposition of HfN on itself. The slab was cut from the crystal at rev-vdW-DF2's lattice (a = 4.529 Å), and is 6.9 Å thick, with its lowest 50% of atoms held and Hf and N outermost. In rev-vdW-DF2 it had the lowest surface energy of 6 endings with the film's own formula, of 6 low-index faces that aren't polar, each in its smallest cell. In rev-vdW-DF2's tests of this slab with Cl, CO and an adatom, a finer k-mesh than the energies' moved an energy of adsorption by up to 0.02 eV (1.1%), a wider cell (where the site was the same) by 0.01 eV (0.6%), and more held layers by 0.07 eV (3.0%), where the percentages are of those energies' mean size. Its low work function can bring the program's warning of density in the vacuum, but 7.5 Å more vacuum moved the energies of NH₃, NH₂ and Br by at most 0.001 eV (0.1% of their binding). Vibrations are taken on a rigid slab, so by the reduced mass the stretch of a bond to one of its N, other than H's, can be a quarter or more too low.", "method": "Plane-wave PAW DFT in our DFT code. rev-vdW-DF2 made the structures and vibrations, from starts that learned potentials proposed, and r²SCAN+rVV10, optB88-vdW and RPBE are single points on those structures. optB88-vdW is close kin to rev-vdW-DF2, so their agreement shows little, and RPBE has no dispersion, so it binds large fragments too weakly. A star marks what is adsorbed. Each fragment is alone in its cell on a clean face, where a film that grows is crowded and rough. Energies are electronic, with no zero-point energy unless they say so. The slab is Hf40N40, with its lowest 40 atoms held, in a cell of 1.03 nm² by 25 Å, with a dipole correction. Its k-mesh is 2×2 shifted for structures and 3×3 for energies, which are extrapolated from a Gaussian smearing of 0.2 eV. Each energy had a search for lower electronic states. rev-vdW-DF2's also tested for a magnet, and the other methods have spin only where it found one. Wavenumbers are with the slab held still, so by the reduced mass the stretch of a bond to one of its atoms is too low, by up to about half where that atom is much the lighter. Reactants and products are each at their lowest found, and apart, from runs that aren't among those timed here. Atoms count as bonded within 1.22 times the sum of their covalent radii plus 0.1 Å, and hollows of different stacking aren't told apart.", "search": "The learned potential PET-MAD began 36 scans and 80 guesses with the bonds half made, and refined the lowest. DFT tried 1 of the lowest paths, and a lower one may exist. Moves between sites and conformers are taken to be faster than the step. One calculator jumped between all these structures, which is the likely cause of any warning on its trajectory's energy.", "known_errors": ["Against 15 barriers of small molecules on Ru, Rh, Ir and NiAl, derived from measurements (three are those of functionals that match molecular beams, one of them RPBE), the mean absolute error was 0.41 eV (46% of the mean size) in rev-vdW-DF2, 0.50 (55%) in r²SCAN+rVV10, 0.35 (39%) in optB88-vdW and 0.16 (18%) in RPBE. On average rev-vdW-DF2 put the 7 from the gas 0.56 eV (77%) too low, the 5 splittings on the surface 0.29 eV (31%) too low and the 3 recombinations 0.28 eV (22%) too high. In rev-vdW-DF2, 29 differences between them of over 0.2 eV (0.87 on average) were 58% off, and 86% had the right sign. So rev-vdW-DF2 missed our pass mark (0.2 eV and 25%, with differences under 50% off and 85% right in sign). RPBE met it. Trends between faces are barely tested. No measured case had a halogen, a precursor or a large ligand, or was on Mo or a silicide.", "In all 26 whole reactions that were checked against tabulated enthalpies (of metal halides, carbonyls and RuO₄), all four methods put the way from the gaseous precursor to the film too far uphill, by a mean 1.6 to 1.9 eV a molecule (47% to 57% of the mean size). Their spread doesn't show this error, and how it's shared among the steps is unknown.", "A random 162 steps were searched again on PET-MAD alone, about three times as hard and from another seed. In rev-vdW-DF2 its top was over 0.1 eV lower (about 14% of a typical barrier) in 24, and that much higher in 11. Only 10 of the lower ones were converged saddles that lead to the products, and those were at most 0.5 eV lower.", "As a test of the program alone, VASP made r²SCAN+rVV10 single points on the same structures for 1099 steps of smaller fragments without spin. Its barriers differed from our DFT code's by a mean 0.004 eV (0.6% of their mean size), and by at most 0.03."], "outcome": "On the lowest proposed path DFT found no saddle, and its products relaxed straight back to the reactants. The path may rise further, so the barrier is a lower bound for it. The top is no stationary point: DFT relaxed it with its reacting coordinates held where PET-MAD's path was highest, and with springs on any other bond within the adsorbate that was about to part.", "reaction_energy_eV": {"rev-vdW-DF2": 2.04, "r²SCAN+rVV10": 2.16, "optB88-vdW": 2.09, "RPBE": 2.1, "range": "0.12 eV, 6% of their mean size (0.12 eV without RPBE)", "signs": "agree"}, "in_rev-vdW-DF2": {"apart": {"Hf(NH2)F2*": "Hf to 4 Hf and 1 N; F to 1 Hf; N to 1 Hf", "Hf(HF)(NH)F*": "Hf to 4 Hf and 1 N; F to 1 Hf; N to 1 Hf"}, "along_the_path": {"before": {"eV_against_the_top_on_the_structures_mesh": -2.5, "parting_N4–H6_Å": 1.03, "forming_F3–H6_Å": 2.78, "bonded": "Hf to 4 Hf and 1 N; F to 1 Hf (×2); N to 1 Hf"}, "top": {"eV_against_the_top_on_the_structures_mesh": 0.0, "parting_N4–H6_Å": 2.68, "forming_F3–H6_Å": 0.94, "bonded": "Hf to 4 Hf and 1 N; F to 1 Hf (×2); N to 1 Hf"}}, "at_the_top": {"bonds_to_the_slab_Å": {"Hf1–N(s)": [2.06], "Hf1–Hf(s)": [2.99, 3.08, 3.19, 3.42], "F2–Hf(s)": [2.23], "F3–Hf(s)": [2.52], "N4–Hf(s)": [2.2]}, "own_bonds_Å": {"Hf1–F2": 2.12, "Hf1–F3": 2.61, "Hf1–N4": 1.98, "N4–H5": 1.02, "F3–H6": 0.94}, "bader_charge_e": -0.59, "bader_charges_e": {"Hf1": 1.51, "F2": -0.81, "F3": -0.82, "N4": -1.51, "H5": 0.34, "H6": 0.69}, "work_function_eV": {"clean": 2.87, "with_it": 3.04}, "d_band_centre_of_the_bonded_atoms_when_clean_eV": 1.44, "largest_move_of_a_slab_atom_Å": 0.23, "wavenumbers_cm-1": "573i 148i 60 93 99 134 158 162 175 225 256 374 402 469 589 653 3436 3585", "structure_Å": "Hf1 0.00 0.00 2.08; F2 -0.67 -2.01 2.17; F3 2.33 -1.13 2.40; N4 1.05 1.67 2.24; H5 1.52 2.36 2.84; H6 2.80 -0.33 2.59; Hf(s) 1.26 1.96 0.07; Hf(s) 2.33 -1.20 -0.13; Hf(s) -1.90 0.93 -0.03; Hf(s) -0.83 -2.23 -0.04; N(s) 0.24 -0.15 0.04"}}, "run_times": ["a search for a fragment's poses with the learned potential PET-MAD (86 atoms): 348 s on 16 vCPUs (AMD EPYC).", "a search for a step's saddles with the learned potential PET-MAD (86 atoms): 622 s on 16 vCPUs (AMD EPYC).", "rev-vdW-DF2 search for a saddle and its ends in our DFT code, with the learned potential PET-MAD choosing the steps (86 atoms): 1,301 s on 16 vCPUs (Intel Xeon).", "rev-vdW-DF2 relaxation of a slab in our DFT code (80 atoms): 41 s on 16 vCPUs (AMD EPYC).", "rev-vdW-DF2 single point on a slab in our DFT code, with a search for lower electronic states, 3 runs (80 to 86 atoms): 50 to 1,261 s each on 16 vCPUs (AMD EPYC, Intel Xeon).", "r²SCAN+rVV10 single point on a slab in our DFT code, with a search for lower electronic states, 2 runs (80 to 86 atoms): 185 to 471 s each on 16 vCPUs (AMD EPYC, Intel Xeon).", "optB88-vdW single point on a slab in our DFT code, with a search for lower electronic states, 2 runs (80 to 86 atoms): 68 to 164 s each on 16 vCPUs (AMD EPYC, Intel Xeon).", "RPBE single point on a slab in our DFT code, with a search for lower electronic states, 2 runs (80 to 86 atoms): 60 to 165 s each on 16 vCPUs (AMD EPYC).", "rev-vdW-DF2 force constants of an adsorbate by finite differences in our DFT code (86 atoms): 2,044 s on 16 vCPUs (Intel Xeon)."]}